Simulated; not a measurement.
{"formula": "Au2MnAl", "space_group": "Fm-3m", "property": "relaxed structure and formation energy", "method": {"name": "r²SCAN", "program": "our DFT code", "known_error": "On magnetic metals in our tests, it missed measured formation enthalpies by 0.08 eV per atom and volumes by 2% on average."}, "notes": ["A learned potential took the relaxation's first steps, and DFT finished it. No distortion of lower symmetry was looked for, except any that an order of spins or orbitals brings, so the crystal may be unstable against one.", "The values with spin–orbit coupling rest on a further run, with no atom moved and the spins started along c. All the others leave it out. In our tests on six compounds, our DFT code and VASP differed by 0.01 eV per atom on average in the coupling's effect on the formation energy.", "The hull is built from a list of measured and predicted phases of these elements, in the same method. Most of those were relaxed by a learned potential and then loosely by DFT, which in a few left the potential's cell as it was.", "In our tests the cohesive energies of 22 transition metals missed by 0.4 eV per atom on average, and a compound carries its elements' errors in proportion.", "The states at the Fermi level are averaged over about 0.1 eV.", "The formation energy is relative to fcc Au, antiferromagnetic δ-Mn (lower in r²SCAN than its usual form) and fcc Al.", "Our list of phases has no other structure of this formula, so none was compared.", "r²SCAN can give a metal moments that are too large, or that the real one lacks, and can choose the wrong order."], "values": {"formation_energy_eV_per_atom": -0.368, "energy_above_hull_meV_per_atom": 16, "cohesive_energy_eV_per_atom": 3.78, "band_gap_eV": 0.0, "states_at_fermi_level_per_eV_per_atom": 0.36, "unenhanced_sommerfeld_coefficient_mJ_per_K2_per_mol_of_atoms": 0.85, "density_g_per_cm3": 12.25, "volume_Å3_per_atom": 16.12, "magnetic_order": "ferromagnetic", "kind_of_order_is_decided_in_this_method": true, "net_moment_μB_per_formula_unit": 4.13, "formation_energy_with_spin_orbit_eV_per_atom": -0.389, "band_gap_with_spin_orbit_eV": 0.0, "states_at_fermi_level_with_spin_orbit_per_eV_per_atom": 0.34, "dimensions_of_bonding": 3, "is_polar": false, "nearest_neighbours_Å": {"Au–Al": 2.76, "Au–Mn": 2.76}, "neighbours": {"Au": "4 Al at 2.76 Å, 4 Mn at 2.76 Å and 6 Au at 3.18 Å", "Mn": "8 Au at 2.76 Å and 6 Al at 3.18 Å", "Al": "8 Au at 2.76 Å and 6 Mn at 3.18 Å"}, "lowest_mixture_of_other_formulas": [{"formula": "Mn2Au3", "space_group": "I4/mmm", "share_of_atoms": 0.625, "formation_energy_eV_per_atom": -0.326, "structure_is_from": "Alexandria"}, {"formula": "AuAl2", "space_group": "Fm-3m", "share_of_atoms": 0.375, "formation_energy_eV_per_atom": -0.483, "structure_is_from": "the Materials Project"}], "energy_above_that_mixture_meV_per_atom": 16}, "measured": ["The measured magnetic order is ferromagnetic (Morris and Price, Proceedings of the Physical Society, 1963).", "A real order can be non-collinear, or repeat over a longer distance than any of the few arrangements that are calculated.", "Measured: saturation moment per atom 1.05 μB (L21, spontaneous magnetisation at 4.2 or 5 K).", "Measured: saturation moment per atom 0.775 μB.", "Measured: saturation moment per atom 1.05 μB (L2_1)."], "structure": {"cell": {"a": 6.366}, "sites": [["Au", "8c", 0.25, 0.25, 0.25], ["Mn", "4a", 0, 0, 0], ["Al", "4b", 0.5, 0.5, 0.5]], "relaxed_in": "r²SCAN", "before_relaxation": {"source": "a calculated one from the Materials Project", "space_group": "Fm-3m", "cell": {"a": 6.364}, "sites": [["Au", "8c", 0.25, 0.25, 0.25], ["Mn", "4a", 0, 0, 0], ["Al", "4b", 0.5, 0.5, 0.5]]}}, "notes_on_the_results": {"notes": ["The relaxed crystal is itself among the listed phases, one from the Materials Project, and the Materials Project or the COD lists a sample in its space group."]}, "run_times": {"relaxation_and_ground_state": ["Our DFT code, r²SCAN single point, 7 runs (spin-polarised): from 3 s (4 atoms, 5×5×5 k-mesh) to 26 s (8 atoms, 648 k-points) on 4 vCPUs (AMD EPYC), summing to 62 s.", "Our DFT code, r²SCAN single point, 3 runs (16 atoms, spin-polarised): from 12 s (216 k-points, light settings) to 78 s (1,024 k-points) on 16 vCPUs, summing to 1.7 min.", "Our DFT code, r²SCAN relaxation (4 atoms, 9×9×9 k-mesh, spin-polarised, 4 steps): 13 s on 4 vCPUs (AMD EPYC).", "Our DFT code, r²SCAN relaxation, 4 runs (spin-polarised): from 15 s (4 atoms, 16×16×16 k-mesh, 4 steps) to 65 s (16 atoms, 128 k-points, 5 steps) on 16 vCPUs (AMD EPYC), summing to 2.5 min.", "Our DFT code, r²SCAN single point with band energies (4 atoms, 16×16×16 k-mesh, bands at 132 k-points, spin-polarised): 19 s on 4 vCPUs (AMD EPYC).", "Our DFT code, r²SCAN single point with density of states (4 atoms, 13×13×13 k-mesh, spin-polarised): 13 s on 4 vCPUs (AMD EPYC).", "Our DFT code, r²SCAN+SOC single point with density of states (4 atoms, 13×13×13 k-mesh): 33 s on 16 vCPUs (AMD EPYC).", "Together these used 84 vCPU-minutes."]}}